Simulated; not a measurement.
{"formula": "GaP", "space_group": "F-43m", "property": "point defect", "of": {"defect": "Ni on Ga's site"}, "method": {"name": "HSE06 supercell at one k-point, with the atoms relaxed from where r²SCAN left them after a search in PBEsol, and corrected for its size, with r²SCAN's changes of energy in a larger supercell of 128 atoms", "program": "VASP 6.6.1, with our DFT code for the band gap and the permittivities, and pydefect 0.10.1 for the correction", "known_error": "Twelve levels of V to Ni in five semiconductors, none an oxide or halide, lay 0.2 eV too near the valence band on average and up to 0.75; those tests had no larger supercell and no relaxation in the hybrid."}, "notes": ["Where Ni has a partly filled d or f shell, its levels are less sure, since its starting structures and spins are r²SCAN's, and a hybrid too can misplace such a shell.", "Only the nearest neighbours are listed, so longer bonds may be left out.", "The remaining notes are on the crystal's structure and ground state.", "The gap in r²SCAN is typically 20 to 30% too narrow, by our tests."], "caution": "Some of these results are doubtful; see the notes after them.", "structure": {"cell": {"a": 5.452}, "sites": [["Ga", "4a", 0, 0, 0], ["P", "4c", 0.25, 0.25, 0.25]], "relaxed_in": "r²SCAN", "starting_structure": "a measured one from the Crystallography Open Database"}, "values": {"host_band_gap_eV": 2.27, "stable_charges": [0, -1, -2], "transition_levels": [{"charges": "0/-1", "above_valence_band_eV": 0.48, "below_conduction_band_eV": 1.79}, {"charges": "-1/-2", "above_valence_band_eV": 1.72, "below_conduction_band_eV": 0.54}], "capture_of_a_carrier": {"charge_before": -2, "captures": "hole", "zero_phonon_line_eV": 1.72, "relaxation_energy_eV": 0.16, "mean_phonon_energy_meV": 29, "huang_rhys_factor": 5.5, "classical_barrier_to_nonradiative_capture_eV": 3.82, "emission_peak_if_radiative_eV": 1.56, "emission_width_at_300_K_eV": 0.22}}, "measured": ["Measured on GaP (F-43m): defect level above the valence band 0.5 eV (for Ni, single acceptor (0/-)).", "Measured on GaP (F-43m): defect level above the valence band 1.55 eV (for Ni, double acceptor (2-/-), substitutional on cation site).", "Measured on GaP (F-43m): defect level above the valence band 500 meV, or 0.5 eV (for Ni, acceptor, Ni3+ (d7)).", "Measured on GaP (F-43m): defect level above the valence band 1.57 eV (for Ni, second acceptor level, Ni2+/Ni+, Ga site, optical).", "Measured on GaP (F-43m): defect level above the valence band 0.51 eV (for Ni, first acceptor, substitutional, DLTS).", "Measured on GaP (F-43m): defect level above the valence band 0.62 eV (for Ni, acceptor, Ni3+/Ni2+, Ga site, optical threshold, photoconductivity onset).", "Measured on GaP (F-43m): defect level below the conduction band 0.82 eV (for Ni, acceptor, one of two levels).", "Measured on GaP (F-43m): defect level below the conduction band 0.82 eV (for Ni, second acceptor, substitutional, DLTS and transient capacitance)."], "ground_state": {"method": "r²SCAN", "program": "our DFT code", "energy_above_hull_meV_per_atom": 0, "magnetic_order": "none"}, "notes_on_the_results": {"notes": ["Charges from +1 to −3 were calculated, in a supercell of 54 atoms whose images lie 11.6 Å apart. There, at one mean-value k-point, away from Γ, VASP relaxed 20 defect structures with PBEsol, and then, with r²SCAN, the best at each charge that the defect held. A relaxation stops, often at its first step in the second functional, once it is predicted to gain under 4 meV more in the first or 8 meV in the second, and that gain is counted. One that runs out of steps may have up to 50 meV left. The size correction (after Kumagai and Oba) uses a static permittivity of 11.4.", "VASP then relaxed the perfect cell and five of the defect's structures in HSE06, on the same lattice. The perfect cell's atoms hardly moved. The valence-band top is the perfect cell's highest level, moved by r²SCAN's step from its k-point to the true top, and the gap of 2.3 eV is HSE06's by our DFT code.", "With r²SCAN, VASP also relaxed the states that are stable or nearly so in a larger supercell, of 128 atoms whose images lie 15.4 Å apart, and corrected them likewise. That changed their energies by +0.11 eV at +1, −0.02 eV at 0, +0.07 eV at −1, +0.08 eV at −2 and +0.05 eV at −3. HSE06 wasn't run in that cell, and its energies at those charges are given the same changes. A still larger cell might move a level by up to as much again, either way.", "As the Fermi level rises through the gap, the defect's charge goes from 0 to −1, then −2. (0/−1) lies 0.48 eV above the valence-band top and 1.79 eV below the conduction-band bottom. (−1/−2) lies 1.72 eV above the valence-band top and 0.54 eV below the conduction-band bottom. No positive state was found to be stable in the gap (though the crossing (+1/0) lies only 0.37 eV inside the valence band).", "Counting from the valence-band top, the study from r²SCAN's energies, in the same gap, has (+1/0) at 0.05 eV; (0/−1) at 0.67 eV; (−1/−2) at 1.62 eV; (−2/−3) at 2.25 eV. Not all of that study's levels are settled.", "At a charge of −1, with two unpaired electrons and 82% of the atoms' spin on one Ni, it has 4 P at 2.29 to 2.32 Å, where Ga had 4 P at 2.36 Å. At a charge of −2, with one unpaired electron and 90% of the atoms' spin on one Ni, it has 4 P at 2.25 to 2.28 Å, where Ga had 4 P at 2.36 Å. At a charge of 0, with three unpaired electrons and 63% of the atoms' spin on one Ni, it has 4 P at 2.29 Å, where Ga had 4 P at 2.36 Å.", "The defect's own relaxation in HSE06 gained 0.02 eV at +1, 0.03 eV at 0, 0.07 eV at −1, 0.07 eV at −2 and 0.01 eV at −3.", "At a charge of −2 the defect can capture a hole from the valence-band top, which frees 1.72 eV. The atoms then move, by 1.7 amu^½ Å in mass-weighted distance, and give 0.16 eV to phonons, so the emission peaks at 1.56 eV. Of that relaxation, 0.03 eV is the correction for the cell's size, mostly for the ions' polarisation beyond it. The motion and its forces are only those within the cell. By the forces that set off that motion, the phonons' mean energy is 29 meV, and so the Huang–Rhys factor is 5.5. That makes the band 0.16 eV wide at half its height in the cold, and 0.22 eV at 300 K. The two states' parabolas cross 3.8 eV up, which is the classical barrier to capture without light. Any error in HSE06's gap passes into these energies. Stiff modes rule the phonons' mean energy, so the Huang–Rhys factor is a lower bound. This isn't the light of a transition within Ni's own d or f shells, which wasn't calculated. In our one test, HSE06 put the emission of C in GaN 0.6 eV too low."]}, "run_times": {"this_property": ["Our DFT code, r²SCAN single point (2 atoms, 6×6×6 k-mesh): 5 s on 4 vCPUs (Intel Xeon).", "Our DFT code, HSE06 single point with band energies (2 atoms, 6×6×6 k-mesh, bands at 2 k-points): 8 s on 16 vCPUs (AMD EPYC).", "Our DFT code, r²SCAN single point with band energies (2 atoms, 432 k-points, bands at 4 k-points): 2 s on 4 vCPUs (AMD EPYC 9R45).", "Our DFT code, r²SCAN DFPT Γ-point phonons, permittivity and Born charges with their ground state (2 atoms, 7×7×7 k-mesh, 12×12×12 k-mesh for the density and further k-points of its own for the field's response): 9 s on 4 vCPUs (Intel Xeon 6975P-C).", "pydefect, finite-size charge corrections, 32 runs: 1 to 3 s each on 4 vCPUs, summing to 73 s.", "Its runs, timed or not, include those on the perfect crystal, and the semilocal search for the defect's structures."]}}